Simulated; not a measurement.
{"formula": "Y6Pd2C", "space_group": "P2_1/c", "property": "electric field gradients and quadrupole couplings", "method": {"name": "r²SCAN", "program": "our DFT code", "known_error": "In our tests on 74 crystals, 83 quadrupole couplings of various elements lay typically 10% from the measured ones, and within 25% four times in five, though small ones can be far off."}, "notes": ["The gradients are for atoms at rest. Vzz is the tensor's principal value of largest size. A coupling is the size of eQVzz/h, for the isotope's tabulated quadrupole moment Q (Stone, IAEA, INDC(NDS)-0833, 2021). A site's number counts its element's sites in the structure's order.", "The gradient at Pd is what is left of large parts that cancel. In our repeats of gradients over 0.3 × 10²¹ V/m² that passed our other checks, our DFT code's and VASP's sizes differed by over a quarter at 3 of 36 sites of Pd and 12 of 55 of Pt."], "caution": "Some of these results are doubtful; see the notes after them.", "values": {"sites": {"Y1": {"Vzz_1e21_V_per_m2": -8.71, "asymmetry": 0.71}, "Y2": {"Vzz_1e21_V_per_m2": -9.47, "asymmetry": 0.92}, "Y3": {"Vzz_1e21_V_per_m2": -8.66, "asymmetry": 0.93}, "Pd": {"Vzz_1e21_V_per_m2": 7.46, "asymmetry": 0.07, "Vzz_axis": "towards a neighbouring Y", "isotope": "105Pd", "quadrupole_coupling_size_MHz": 119, "highest_NQR_line_MHz": 35.7}, "C": {"Vzz_1e21_V_per_m2": -0.24, "asymmetry": 0.32}}}, "structure": {"cell": {"a": 6.618, "b": 7.043, "c": 11.599, "beta": 123.8}, "sites": [["Y", "4e", 0.1298, 0.0339, 0.2413], ["Y", "4e", 0.2376, 0.7021, 0.0576], ["Y", "4e", 0.3592, 0.1831, 0.0556], ["Pd", "4e", 0.2859, 0.0812, 0.7527], ["C", "2a", 0, 0, 0]], "relaxed_in": "r²SCAN", "starting_structure": "a calculated one from the Alexandria database"}, "ground_state": {"method": "r²SCAN", "program": "our DFT code", "energy_above_hull_meV_per_atom": 7, "magnetic_order": "none"}, "notes_on_the_results": {"notes": ["Among the atoms of Pd, Vzz lies along 2 different directions.", "By Löwdin's projections, Pd's d orbitals hold 9.29 electrons, and dxy + dx²−y² − (dxz + dyz)/2 − dz² is +0.02, with z along the axis of Vzz. These counts move charge from anions to cations, so they compare only between sites with like neighbours, and to about 0.03 electron. A positive imbalance makes Vzz more positive, but uneven p orbitals, which aren't counted, often outweigh it.", "At Y1, Y2, Y3 and C, a coarser mesh of k-points may change the gradient by up to a quarter, or by 0.04 × 10²¹ V/m² where it is small.", "Where the asymmetry is near 1, Vzz's sign and axis say little."]}, "run_times": {"this_property": ["Our DFT code, r²SCAN single point with electric field gradients, 2 runs (18 atoms): 19 s (200 k-points) and 40 s (420 k-points) on 16 vCPUs (AMD EPYC).", "Our DFT code, r²SCAN single point (18 atoms, 200 k-points): 33 s on 16 vCPUs (AMD EPYC).", "Together these used 25 vCPU-minutes."]}}